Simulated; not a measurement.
{"material": "P4₂/mnm RuO₂(101) on I4/m Nb₅Se₄(110)", "family": "joints between two conductors", "design": {"substrate": "Nb5Se4", "film": "RuO2", "fit": 1}, "method": "One abrupt interface between two stoichiometric slabs in vacuum, at 0 K, with the film strained to the substrate. Indices are on the axes of each space group's standard setting. Each crystal was relaxed beforehand in r²SCAN+rVV10 in VASP. The learned potential PET-MAD ranked its faces and endings, and with D3 chose the arrangement, and but for magnetic metals and some other magnets set the film's thinning and inner displacements and each slab's far face, which DFT holds as they are. r²SCAN+rVV10 in our DFT code (PAW, 480 eV, dipole correction) relaxed up to 6 Å on each side of the interface, and the same atoms of each slab alone, for up to three pairs of endings. The values are those of the pair with the highest work of separation less the cost of its two cuts, which is the potential's less what the bare slabs gain in DFT.", "check_against_measurements": {"summary": "The works were compared with published values for 30 pairs. The 6 pairs of solid elements, whose values rest on estimated surface energies, were 0.27 J/m² off (root mean square), but the 24 of a metal on a carbide, nitride or boride, mostly measured as liquid drops and then raised by 28% (the median by which the solid metals' calculated surface energies exceed their liquids' measured surface tensions), were 1.3 J/m² too high on average, and their differences hardly beat predicting none (1.15 against 1.26 J/m²). The work functions of 41 faces, nearly all of elements, were 0.31 eV off, and 0.11 eV too low on average. Works between other compounds, and the distance, are unchecked. About a fifth of the library was added after this comparison: most of its magnets, ordered alloys and semimetals, every crystal of over 24 atoms, and those with Pr, Nd or a noble gas.", "properties": {"work of separation": {"bar": "missed, with an error in a change of 1.18 J/m², against a bar of 0.45 and 1.44 for predicting no change", "least_change_taken_as_resolved": "1.45 J/m²"}, "contact potential": {"bar": "missed, with an error in a change of 0.41 eV, against a bar of 0.30 and 0.82 for predicting no change", "least_change_taken_as_resolved": "0.45 eV"}}}, "warnings": ["Nothing tests how far the two crystals would react in time, or whether this interface could be grown. Other faces, endings or oxygen contents can give very different values."], "substrate": {"formula": "Nb5Se4", "space_group": "I4/m", "lattice_lengths_A": [9.904, 9.904, 3.444], "face": "(110)", "cells_in_the_ending": 1, "outer_planes_before_relaxing": "NbSe, Se at 0.8 Å, Nb at 1.9 Å, Nb at 2.4 Å", "on_the_relaxed_bare_face": "each element's outermost atom lies at a depth of 0.0 Å for Se and 0.5 Å for Nb", "bare_work_function_eV": 3.78}, "film": {"formula": "RuO2", "space_group": "P4_2/mnm", "lattice_lengths_A": [4.469, 4.469, 3.11], "face": "(101)", "cells_in_the_ending": 1, "outer_planes_before_relaxing": "O₂, Ru₂ at 0.8 Å, O₂ at 1.6 Å, O₂ at 2.6 Å", "on_the_relaxed_bare_face": "each element's outermost atom lies at a depth of 0.0 Å for O and 0.8 Å for Ru", "note": "The lattice lengths are the unstrained crystal's, and the bare levels the strained film's.", "bare_work_function_eV": 5.39}, "fit": "2 cells of RuO₂(101) on 2 of Nb₅Se₄(110), with [11-1] along [001], in 48.2 Å² and 96 atoms; the film is strained by +2.9% and −3.6% in the plane and +0.6% along its normal", "values": {"work_of_separation_J_per_m2": 1.75, "shortest_distance_across_A": 1.94, "contact_potential_eV": 1.62}, "standard_errors": {}, "definitions": {"work_of_separation_J_per_m2": "The energy to part the interface into two relaxed slabs, with the film still strained.", "shortest_distance_across_A": "The shortest distance between an atom of the substrate and one of the film.", "contact_potential_eV": "The film's work function less the substrate's, on the bare faces that join."}, "search": ["the learned potential PET-MAD, with D3's dispersion, relaxed 32 placings, and has a work of separation of 1.93 J/m² for this one", "Nb₅Se₄ ends, before relaxing and in one cell of its face, in NbSe, Se at 0.8 Å, Nb at 1.9 Å, Nb at 2.4 Å", "RuO₂ ends, before relaxing and in one cell of its face, in O₂, Ru₂ at 0.8 Å, O₂ at 1.6 Å, O₂ at 2.6 Å"], "other_endings": [], "bonding": "shortest distance across 1.94 Å (O–Nb, the film's atom first); contacts within 1.17 times their covalent radii and 0.7 Å of both atoms' shortest: O–Nb 8.3 per nm² at 1.94–2.32 Å, Ru–Se 4.1 per nm² at 2.62 Å", "structure": {"cell_A": [[-6.889, 0.0, 0.0], [1.722, -7.003, 0.0], [0.0, 0.0, 38.4]], "symbols": "Se Nb Se Nb Nb Nb Se Nb Se Se Nb Se Nb Nb Nb Se Nb Se Se Nb Se Nb Nb Nb Se Nb Se Se Nb Se Nb Nb Nb Se Nb Se O O Ru Ru O O O O Ru Ru O O O O Ru Ru O O O O Ru Ru O O O O Ru Ru O O O O Ru Ru O O O O Ru Ru O O O O Ru Ru O O O O Ru Ru O O O O Ru Ru O O", "substrate_atoms": 36, "positions_from_the_learned_potential_A": [[-5.17, -1.49, 6.65], [-5.17, -6.51, 7.08], [0.0, -4.56, 7.34], [0.0, -2.3, 8.59], [-1.72, -0.06, 9.06], [-5.17, -4.76, 9.44], [-5.17, -2.41, 10.63], [0.0, -0.48, 11.26], [-0.0, -5.44, 11.39], [0.0, -1.57, 13.63], [-0.0, -6.52, 13.75], [-5.2, -4.61, 14.36], [-5.19, -2.22, 15.52], [-3.46, -0.02, 15.95], [-0.03, -4.77, 16.41], [-0.04, -2.4, 17.57], [-5.09, -0.68, 18.6], [-5.13, -5.19, 18.22], [-1.72, -1.49, 6.65], [-1.72, -6.51, 7.08], [-3.44, -4.56, 7.34], [-3.44, -2.3, 8.59], [-5.17, -0.06, 9.06], [-1.72, -4.76, 9.44], [-1.72, -2.41, 10.63], [-3.44, -0.48, 11.26], [-3.44, -5.44, 11.39], [-3.44, -1.57, 13.63], [-3.44, -6.52, 13.75], [-1.72, -4.61, 14.31], [-1.68, -2.28, 15.47], [-5.15, -6.99, 16.07], [-3.46, -4.65, 16.33], [-3.31, -2.29, 17.49], [-1.65, -0.39, 18.51], [-1.91, -5.52, 18.11], [-2.38, -0.9, 31.75], [-2.98, -6.37, 31.68], [-4.04, -0.95, 30.96], [-3.29, -4.67, 30.97], [-1.45, -4.86, 30.15], [0.91, -6.33, 30.22], [-3.63, -5.39, 29.23], [-3.44, -0.5, 29.19], [-5.34, -5.73, 28.44], [-1.87, -5.7, 28.42], [-0.14, -6.05, 27.6], [-2.04, -3.92, 27.64], [-2.29, -6.52, 26.66], [-4.7, -5.16, 26.64], [-3.97, -6.87, 25.86], [-0.53, -6.87, 25.86], [-3.09, -3.7, 25.04], [-0.67, -5.08, 25.09], [-2.67, -0.67, 24.1], [-3.35, -6.3, 24.06], [-4.36, -1.0, 23.25], [-3.47, -4.5, 23.28], [-1.73, -4.88, 22.51], [0.72, -6.22, 22.55], [-3.84, -5.28, 21.52], [-3.72, -0.45, 21.47], [-2.99, -2.19, 20.67], [-2.12, -5.61, 20.68], [-0.33, -6.2, 20.03], [-2.27, -3.78, 20.03], [-4.96, -4.4, 31.75], [-0.4, -2.87, 31.68], [0.26, -4.45, 30.96], [-0.71, -1.17, 30.97], [-5.75, -1.36, 30.15], [-3.4, -2.83, 30.22], [-1.05, -1.89, 29.23], [0.87, -4.0, 29.19], [-2.76, -2.23, 28.44], [-6.18, -2.19, 28.42], [-4.44, -2.55, 27.6], [-6.35, -0.42, 27.64], [0.29, -3.02, 26.66], [-2.12, -1.66, 26.64], [-1.39, -3.37, 25.86], [-4.83, -3.37, 25.86], [-0.51, -0.21, 25.04], [-4.99, -1.57, 25.06], [-5.22, -4.18, 24.12], [-0.75, -2.82, 24.08], [-0.03, -4.54, 23.31], [-0.93, -1.03, 23.3], [-6.07, -1.36, 22.45], [-3.67, -2.69, 22.5], [-1.34, -1.91, 21.61], [0.63, -4.0, 21.53], [1.36, -5.66, 20.78], [0.36, -2.26, 20.8], [-4.79, -2.24, 19.81], [-6.76, -0.49, 19.85]], "relaxed_positions_A": [[-5.17, -1.49, 6.65], [-5.17, -6.51, 7.08], [0.0, -4.56, 7.34], [0.0, -2.3, 8.59], [-1.72, -0.06, 9.06], [-5.17, -4.76, 9.44], [-5.17, -2.41, 10.63], [0.0, -0.48, 11.26], [0.0, -5.44, 11.39], [0.0, -1.57, 13.63], [0.0, -6.52, 13.75], [-5.2, -4.6, 14.39], [-5.23, -2.23, 15.52], [-3.45, 0.0, 15.96], [-0.02, -4.71, 16.45], [-0.08, -2.34, 17.63], [-5.07, -0.65, 18.61], [-5.11, -5.21, 18.25], [-1.72, -1.49, 6.65], [-1.72, -6.51, 7.08], [-3.44, -4.56, 7.34], [-3.44, -2.3, 8.59], [-5.17, -0.06, 9.06], [-1.72, -4.76, 9.44], [-1.72, -2.41, 10.63], [-3.44, -0.48, 11.26], [-3.44, -5.44, 11.39], [-3.44, -1.57, 13.63], [-3.44, -6.52, 13.75], [-1.71, -4.61, 14.35], [-1.64, -2.27, 15.47], [-5.17, -6.99, 16.09], [-3.46, -4.64, 16.36], [-3.35, -2.27, 17.45], [-1.79, -0.44, 18.63], [-1.89, -5.51, 18.13], [-2.35, -0.88, 31.8], [-2.95, -6.35, 31.73], [-4.01, -0.93, 31.0], [-3.26, -4.65, 31.01], [-1.42, -4.85, 30.2], [0.94, -6.31, 30.27], [-3.6, -5.38, 29.27], [-3.41, -0.48, 29.23], [-5.31, -5.72, 28.49], [-1.84, -5.68, 28.46], [-0.11, -6.03, 27.65], [-2.01, -3.9, 27.68], [-2.26, -6.5, 26.71], [-4.67, -5.14, 26.68], [-3.94, -6.85, 25.9], [-0.5, -6.85, 25.91], [-3.05, -3.67, 25.08], [-0.65, -5.07, 25.14], [-2.65, -0.66, 24.15], [-3.32, -6.27, 24.1], [-4.33, -0.97, 23.3], [-3.45, -4.48, 23.33], [-1.7, -4.84, 22.55], [0.74, -6.23, 22.59], [-3.82, -5.28, 21.58], [-3.68, -0.42, 21.52], [-2.95, -2.17, 20.71], [-2.09, -5.58, 20.74], [-0.31, -6.17, 20.08], [-2.32, -3.78, 20.12], [-4.93, -4.38, 31.8], [-0.37, -2.85, 31.73], [0.29, -4.44, 31.0], [-0.68, -1.15, 31.01], [-5.72, -1.35, 30.2], [-3.37, -2.81, 30.27], [-1.02, -1.88, 29.27], [0.89, -3.98, 29.23], [-2.73, -2.22, 28.49], [-6.15, -2.18, 28.46], [-4.41, -2.53, 27.65], [-6.32, -0.4, 27.68], [0.32, -3.0, 26.71], [-2.09, -1.64, 26.68], [-1.36, -3.35, 25.9], [-4.8, -3.35, 25.91], [-0.47, -0.19, 25.09], [-4.96, -1.56, 25.12], [-5.2, -4.17, 24.17], [-0.71, -2.8, 24.12], [0.02, -4.53, 23.35], [-0.9, -1.02, 23.35], [-6.04, -1.34, 22.5], [-3.67, -2.67, 22.57], [-1.31, -1.92, 21.66], [0.69, -3.99, 21.56], [1.41, -5.67, 20.8], [0.38, -2.26, 20.84], [-4.77, -2.19, 19.84], [-6.74, -0.49, 19.9]], "largest_force_eV_per_A": 0.066}, "run_times": ["structure search with the learned potential PET-MAD and D3 (96 atoms): 193 s on 16 vCPUs (AMD EPYC).", "r²SCAN+rVV10 relaxation of a slab in our DFT code, 3 runs (36 to 96 atoms): 63 to 340 s each on 16 vCPUs (Intel Xeon).", "r²SCAN+rVV10 single point of a slab in our DFT code, 3 runs (36 to 96 atoms): 83 to 283 s each on 16 vCPUs (Intel Xeon)."]}